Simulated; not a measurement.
{"material": "Pbcn Mo₂C(010) on Fm-3m Ag(111)", "family": "joints between two conductors", "design": {"substrate": "Ag", "film": "Mo2C", "fit": 1}, "method": "One abrupt interface between two stoichiometric slabs in vacuum, at 0 K, with the film strained to the substrate. Indices are on the axes of each space group's standard setting. Each crystal was relaxed beforehand in r²SCAN+rVV10 in VASP. The learned potential PET-MAD ranked its faces and endings, and with D3 chose the arrangement, and but for magnetic metals and some other magnets set the film's thinning and inner displacements and each slab's far face, which DFT holds as they are. r²SCAN+rVV10 in our DFT code (PAW, 480 eV, dipole correction) relaxed up to 6 Å on each side of the interface, and the same atoms of each slab alone, for up to three pairs of endings. The values are those of the pair whose joined cell has the lowest energy in that DFT, once their unlike far faces are allowed for. The joined cells have the same atoms, and what one far face costs more than another is taken from single points of the same method, on slabs as wide as one repeat of the ending, which have those far faces, as the potential relaxed them, under the same top.", "check_against_measurements": {"summary": "The works were compared with published values for 30 pairs. The 6 pairs of solid elements, whose values rest on estimated surface energies, were 0.27 J/m² off (root mean square), but the 24 of a metal on a carbide, nitride or boride, mostly measured as liquid drops and then raised by 28% (the median by which the solid metals' calculated surface energies exceed their liquids' measured surface tensions), were 1.3 J/m² too high on average, and their differences hardly beat predicting none (1.15 against 1.26 J/m²). The work functions of 41 faces, nearly all of elements, were 0.31 eV off, and 0.11 eV too low on average. Works between other compounds, and the distance, are unchecked. About a fifth of the library was added after this comparison: most of its magnets, ordered alloys and semimetals, every crystal of over 24 atoms, and those with Pr, Nd or a noble gas.", "properties": {"work of separation": {"bar": "missed, with an error in a change of 1.18 J/m², against a bar of 0.45 and 1.44 for predicting no change", "least_change_taken_as_resolved": "1.45 J/m²"}, "contact potential": {"bar": "missed, with an error in a change of 0.41 eV, against a bar of 0.30 and 0.82 for predicting no change", "least_change_taken_as_resolved": "0.45 eV"}}}, "warnings": ["Nothing tests how far the two crystals would react in time, or whether this interface could be grown. Other faces, endings or oxygen contents can give very different values."], "caution": "Some of these results are doubtful; see the notes after them.", "substrate": {"formula": "Ag", "space_group": "Fm-3m", "lattice_lengths_A": [4.083, 4.083, 4.083], "face": "(111)", "cells_in_the_ending": 1, "outer_planes_before_relaxing": "Ag, Ag at 2.4 Å", "bare_work_function_eV": 4.54}, "film": {"formula": "Mo2C", "space_group": "Pbcn", "lattice_lengths_A": [4.721, 6.046, 5.207], "face": "(010)", "cells_in_the_ending": 1, "outer_planes_before_relaxing": "Mo₂C, Mo₂C at 1.5 Å", "on_the_relaxed_bare_face": "each element's outermost atom lies at a depth of 0.0 Å for C and 0.3 Å for Mo", "note": "The lattice lengths are the unstrained crystal's, and the bare levels the strained film's.", "bare_work_function_eV": 4.19}, "fit": "3 cells of Mo₂C(010) on 10 of Ag(111), with [001] along [1-21], in 72.2 Å² and 122 atoms; the film is strained by +1.9% and −4.0% in the plane and +1.1% along its normal", "values": {"work_of_separation_J_per_m2": 2.66, "shortest_distance_across_A": 2.24, "contact_potential_eV": -0.36}, "standard_errors": {}, "definitions": {"work_of_separation_J_per_m2": "The energy to part the interface into two relaxed slabs, with the film still strained.", "shortest_distance_across_A": "The shortest distance between an atom of the substrate and one of the film.", "contact_potential_eV": "The film's work function less the substrate's, on the bare faces that join."}, "search": ["the learned potential PET-MAD, with D3's dispersion, relaxed 32 placings of 2 pairs of endings, and has a work of separation of 2.73 J/m² for this one", "Mo₂C ends, before relaxing and in one cell of its face, in Mo₂C, Mo₂C at 1.5 Å"], "other_endings": null, "bonding": "shortest distance across 2.24 Å (C–Ag, the film's atom first); contacts within 1.17 times their covalent radii and 0.7 Å of both atoms' shortest: C–Ag 5.5 per nm² at 2.24–2.53 Å, Mo–Ag 18.0 per nm² at 2.72–3.41 Å", "structure": {"cell_A": [[0.0, 5.0, 0.0], [-14.434, 0.0, 0.0], [0.0, 0.0, 35.84]], "symbols": "Ag Ag Ag Ag Ag Ag Ag Ag Ag Ag Ag Ag Ag Ag Ag Ag Ag Ag Ag Ag Ag Ag Ag Ag Ag Ag Ag Ag Ag Ag Ag Ag Ag Ag Ag Ag Ag Ag Ag Ag Ag Ag Ag Ag Ag Ag Ag Ag Ag Ag C Mo Mo Mo Mo C C Mo Mo Mo Mo C C Mo Mo Mo Mo C C Mo Mo Mo Mo C C Mo Mo Mo Mo C C Mo Mo Mo Mo C C Mo Mo Mo Mo C C Mo Mo Mo Mo C C Mo Mo Mo Mo C C Mo Mo Mo Mo C C Mo Mo Mo Mo C C Mo Mo Mo Mo C", "substrate_atoms": 50, "positions_from_the_learned_potential_A": [[-11.55, 1.67, 6.71], [-11.55, 5.0, 9.07], [-10.1, 0.83, 11.42], [-11.55, 1.67, 13.79], [-11.54, 4.98, 16.07], [-12.99, 4.17, 6.71], [-12.99, 2.5, 9.07], [-11.55, 3.33, 11.42], [-12.99, 4.16, 13.74], [-13.0, 2.58, 16.18], [-8.66, 1.67, 6.71], [-8.66, 5.0, 9.07], [-7.22, 0.83, 11.42], [-8.66, 1.66, 13.81], [-8.71, 4.9, 16.11], [-10.1, 4.17, 6.71], [-10.1, 2.5, 9.07], [-8.66, 3.33, 11.42], [-10.1, 4.13, 13.77], [-10.08, 2.38, 16.2], [-5.77, 1.67, 6.71], [-5.77, 5.0, 9.07], [-4.33, 0.83, 11.42], [-5.78, 1.68, 13.75], [-5.75, 0.06, 16.07], [-7.22, 4.17, 6.71], [-7.22, 2.5, 9.07], [-5.77, 3.33, 11.42], [-7.21, 4.16, 13.77], [-7.2, 2.52, 16.16], [-2.89, 1.67, 6.71], [-2.89, 5.0, 9.07], [-1.44, 0.83, 11.42], [-2.88, 1.66, 13.79], [-2.88, 4.91, 16.06], [-4.33, 4.17, 6.71], [-4.33, 2.5, 9.07], [-2.89, 3.33, 11.42], [-4.33, 4.15, 13.74], [-4.32, 2.49, 16.14], [-14.43, 1.67, 6.71], [-14.43, 5.0, 9.07], [-12.99, 0.83, 11.42], [-14.42, 1.68, 13.79], [-14.39, 0.05, 16.1], [-1.44, 4.17, 6.71], [-1.44, 2.5, 9.07], [0.0, 3.33, 11.42], [-1.43, 4.15, 13.78], [-1.45, 2.44, 16.16], [-4.36, 4.98, 29.13], [-5.64, 1.48, 28.76], [-3.08, 3.48, 28.77], [-3.08, 0.82, 27.52], [-5.64, 4.14, 27.53], [-4.36, 2.48, 27.55], [-1.95, 4.98, 25.94], [-3.19, 3.31, 25.94], [-5.53, 1.66, 25.95], [-5.54, 4.15, 24.46], [-3.18, 0.81, 24.46], [-1.95, 2.48, 24.46], [-4.36, 4.98, 22.92], [-5.59, 1.65, 22.9], [-3.13, 3.31, 22.9], [-3.13, 0.81, 21.43], [-5.59, 4.16, 21.43], [-4.36, 2.48, 21.42], [-1.97, 4.99, 19.8], [-3.22, 3.35, 19.87], [-5.5, 1.61, 19.87], [-5.47, 3.95, 18.55], [-3.26, 1.01, 18.55], [-1.93, 2.48, 18.35], [-9.17, 4.98, 29.13], [-10.45, 1.48, 28.76], [-7.89, 3.48, 28.77], [-7.89, 0.82, 27.52], [-10.45, 4.14, 27.53], [-9.17, 2.48, 27.55], [-6.77, 4.98, 25.94], [-8.0, 3.31, 25.94], [-10.34, 1.66, 25.95], [-10.35, 4.15, 24.46], [-7.99, 0.81, 24.46], [-6.77, 2.48, 24.46], [-9.17, 4.98, 22.91], [-10.41, 1.65, 22.9], [-7.94, 3.31, 22.9], [-7.95, 0.8, 21.43], [-10.41, 4.16, 21.42], [-9.18, 2.48, 21.42], [-6.76, 4.97, 19.81], [-8.02, 3.34, 19.89], [-10.31, 1.64, 19.85], [-10.29, 4.0, 18.54], [-8.06, 0.96, 18.56], [-6.8, 2.48, 18.36], [-13.98, 4.98, 29.13], [-0.83, 1.48, 28.76], [-12.71, 3.48, 28.77], [-12.71, 0.82, 27.52], [-0.83, 4.14, 27.53], [-13.98, 2.48, 27.55], [-11.58, 4.98, 25.94], [-12.81, 3.31, 25.94], [-0.72, 1.66, 25.95], [-0.73, 4.15, 24.46], [-12.8, 0.81, 24.46], [-11.58, 2.48, 24.46], [-13.98, 4.98, 22.91], [-0.78, 1.65, 22.9], [-12.75, 3.31, 22.9], [-12.75, 0.8, 21.42], [-0.78, 4.16, 21.43], [-13.97, 2.48, 21.42], [-11.58, 4.98, 19.8], [-12.84, 3.32, 19.85], [-0.69, 1.62, 19.88], [-0.66, 3.99, 18.56], [-12.87, 0.96, 18.53], [-11.58, 2.48, 18.27]], "relaxed_positions_A": [[-11.55, 1.67, 6.71], [-11.55, 5.0, 9.07], [-10.1, 0.83, 11.42], [-11.55, 1.67, 13.78], [-11.54, 4.96, 16.07], [-12.99, 4.17, 6.71], [-12.99, 2.5, 9.07], [-11.55, 3.33, 11.42], [-12.99, 4.17, 13.74], [-13.0, 2.58, 16.17], [-8.66, 1.67, 6.71], [-8.66, 5.0, 9.07], [-7.22, 0.83, 11.42], [-8.66, 1.65, 13.81], [-8.7, 4.87, 16.13], [-10.1, 4.17, 6.71], [-10.1, 2.5, 9.07], [-8.66, 3.33, 11.42], [-10.11, 4.12, 13.77], [-10.08, 2.35, 16.21], [-5.77, 1.67, 6.71], [-5.77, 5.0, 9.07], [-4.33, 0.83, 11.42], [-5.77, 1.68, 13.75], [-5.75, 0.05, 16.08], [-7.22, 4.17, 6.71], [-7.22, 2.5, 9.07], [-5.77, 3.33, 11.42], [-7.22, 4.16, 13.77], [-7.2, 2.5, 16.12], [-2.89, 1.67, 6.71], [-2.89, 5.0, 9.07], [-1.44, 0.83, 11.42], [-2.88, 1.66, 13.78], [-2.88, 4.9, 16.09], [-4.33, 4.17, 6.71], [-4.33, 2.5, 9.07], [-2.89, 3.33, 11.42], [-4.33, 4.15, 13.75], [-4.32, 2.49, 16.16], [-14.43, 1.67, 6.71], [-14.43, 5.0, 9.07], [-12.99, 0.83, 11.42], [-14.42, 1.68, 13.78], [-14.38, 0.05, 16.12], [-1.44, 4.17, 6.71], [-1.44, 2.5, 9.07], [0.0, 3.33, 11.42], [-1.43, 4.15, 13.78], [-1.44, 2.44, 16.13], [-4.36, 4.98, 29.11], [-5.64, 1.48, 28.75], [-3.08, 3.48, 28.75], [-3.08, 0.82, 27.51], [-5.64, 4.14, 27.51], [-4.36, 2.48, 27.53], [-1.96, 4.98, 25.92], [-3.19, 3.3, 25.93], [-5.53, 1.66, 25.93], [-5.54, 4.15, 24.44], [-3.18, 0.81, 24.44], [-1.96, 2.48, 24.44], [-4.36, 4.98, 22.89], [-5.59, 1.65, 22.91], [-3.13, 3.31, 22.91], [-3.1, 0.82, 21.44], [-5.62, 4.14, 21.45], [-4.36, 2.48, 21.4], [-1.96, 5.0, 19.82], [-3.24, 3.36, 19.84], [-5.48, 1.6, 19.85], [-5.48, 3.95, 18.56], [-3.24, 1.01, 18.56], [-1.95, 2.5, 18.31], [-9.17, 4.98, 29.11], [-10.45, 1.48, 28.75], [-7.9, 3.48, 28.75], [-7.9, 0.82, 27.51], [-10.45, 4.14, 27.51], [-9.17, 2.48, 27.53], [-6.77, 4.98, 25.92], [-8.0, 3.3, 25.93], [-10.35, 1.66, 25.93], [-10.35, 4.15, 24.44], [-7.99, 0.81, 24.44], [-6.77, 2.48, 24.44], [-9.18, 4.98, 22.89], [-10.4, 1.65, 22.9], [-7.95, 3.31, 22.9], [-7.91, 0.81, 21.44], [-10.43, 4.15, 21.43], [-9.18, 2.48, 21.39], [-6.76, 4.96, 19.82], [-8.04, 3.33, 19.85], [-10.3, 1.64, 19.81], [-10.31, 4.03, 18.53], [-8.03, 0.94, 18.56], [-6.77, 2.46, 18.32], [-13.98, 4.98, 29.11], [-0.83, 1.48, 28.75], [-12.71, 3.48, 28.75], [-12.71, 0.82, 27.51], [-0.83, 4.14, 27.51], [-13.98, 2.48, 27.53], [-11.58, 4.98, 25.92], [-12.81, 3.3, 25.93], [-0.72, 1.66, 25.93], [-0.73, 4.15, 24.44], [-12.8, 0.81, 24.44], [-11.58, 2.48, 24.44], [-13.98, 4.98, 22.88], [-0.77, 1.65, 22.9], [-12.75, 3.31, 22.9], [-12.72, 0.82, 21.43], [-0.81, 4.15, 21.44], [-13.98, 2.49, 21.39], [-11.58, 4.98, 19.82], [-12.85, 3.32, 19.81], [-0.68, 1.63, 19.84], [-0.69, 4.02, 18.55], [-12.84, 0.93, 18.52], [-11.58, 2.48, 18.24]], "largest_force_eV_per_A": 0.022}, "notes_on_the_results": {"warnings": ["The comparison with measurements ranked the pairs of endings by their works of separation less the learned potential's costs of cutting their faces, and wasn't repeated with this ranking."], "why_null": "Values of other_endings that aren't known to be sound are left out."}, "run_times": ["structure search with the learned potential PET-MAD and D3 (122 atoms): 150 s on 16 vCPUs (AMD EPYC).", "r²SCAN+rVV10 relaxation of a slab in our DFT code, 5 runs (50 to 122 atoms): 75 to 441 s each on 16 vCPUs (AMD EPYC).", "r²SCAN+rVV10 single point of a slab in our DFT code, 5 runs (50 to 122 atoms): 37 to 238 s each on 16 vCPUs (AMD EPYC).", "r²SCAN+rVV10 single points of two or three slabs that differ in their far faces, for the ranking, in our DFT code (24 to 36 atoms): 392 s on 16 vCPUs (Intel Xeon)."]}